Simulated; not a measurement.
{"formula": "Fe2RhPt6", "space_group": "C2/m", "property": "relaxed structure and formation energy", "method": {"name": "r²SCAN", "program": "our DFT code", "known_error": "On magnetic metals in our tests, it missed measured formation enthalpies by 0.08 eV per atom and volumes by 2% on average. Its competing phases and elements may have used any of our builds. Put on one zero, their energies agreed within 0.13 meV per atom in nine of ten, but about one magnetic run in fifty ended in another state."}, "notes": ["A learned potential took the relaxation's first steps, and DFT finished it. No distortion of lower symmetry was looked for, except any that an order of spins or orbitals brings, so the crystal may be unstable against one.", "The values with spin–orbit coupling rest on a further run, with no atom moved and the spins started along c. All the others leave it out. In our tests on six compounds, our DFT code and VASP differed by 0.01 eV per atom on average in the coupling's effect on the formation energy.", "The hull is built from a list of measured and predicted phases of these elements, in the same method. Most of those were relaxed by a learned potential and then loosely by DFT, which in a few left the potential's cell as it was.", "In our tests the cohesive energies of 22 transition metals missed by 0.4 eV per atom on average, and a compound carries its elements' errors in proportion.", "The states at the Fermi level are averaged over about 0.1 eV.", "A label such as Pt1 counts that element's sites, in the structure's order.", "The formation energy is relative to ferromagnetic bcc Fe, fcc Rh and fcc Pt.", "Our list of phases has no other structure of this formula, so none was compared.", "r²SCAN puts the magnetic metals Cr, Fe and Co too low in energy beside many of their compounds, so one that has been made can seem unstable, most of all where that element is among its competing phases. In our tests, the formation energies of CoSb, Co₂P, Zr₂Co, HfCo₂, FeGe, FeSi and Cr₃Si lay about 0.1 to 0.2 eV per atom above measured ones, but those of Pt's alloys with Cr or Fe (CrPt₃, FePt, FePt₃ and Fe₃Pt) lay about as far below.", "r²SCAN can give a metal moments that are too large, or that the real one lacks, and can choose the wrong order."], "structure": {"cell": {"a": 8.729, "b": 3.884, "c": 8.224, "beta": 109.68}, "sites": [["Fe", "4i", 0.3375, 0, 0.4395], ["Rh", "2a", 0, 0, 0], ["Pt", "4i", 0.013, 0, 0.3427], ["Pt", "4i", 0.322, 0, 0.7614], ["Pt", "4i", 0.3351, 0, 0.1127]], "relaxed_in": "r²SCAN", "before_relaxation": {"source": "a calculated one from the Alexandria database", "space_group": "C2/m", "cell": {"a": 8.748, "b": 3.917, "c": 8.268, "beta": 109.33}, "sites": [["Fe", "4i", 0.3371, 0, 0.441], ["Rh", "2a", 0, 0, 0], ["Pt", "4i", 0.011, 0, 0.3429], ["Pt", "4i", 0.3242, 0, 0.7622], ["Pt", "4i", 0.3347, 0, 0.1132]]}}, "values": {"formation_energy_eV_per_atom": -0.2, "energy_above_hull_meV_per_atom": 64, "cohesive_energy_eV_per_atom": 5.63, "band_gap_eV": 0.0, "states_at_fermi_level_per_eV_per_atom": 0.73, "unenhanced_sommerfeld_coefficient_mJ_per_K2_per_mol_of_atoms": 1.73, "density_g_per_cm3": 17.52, "volume_Å3_per_atom": 14.59, "magnetic_order": "ferromagnetic", "kind_of_order_is_decided_in_this_method": true, "net_moment_μB_per_formula_unit": 9.23, "formation_energy_with_spin_orbit_eV_per_atom": -0.189, "band_gap_with_spin_orbit_eV": 0.0, "states_at_fermi_level_with_spin_orbit_per_eV_per_atom": 0.76, "dimensions_of_bonding": 3, "is_polar": false, "nearest_neighbours_Å": {"Fe–Pt": 2.63, "Rh–Pt": 2.75}, "neighbours": {"Fe": "9 Pt at 2.63 to 2.75 Å and 3 Fe (1 at 2.67 and 2 at 2.85 Å) [cuboctahedron]", "Rh": "12 Pt at 2.75 to 2.83 Å [cuboctahedron]", "Pt1": "5 Fe (3 at 2.67 and 2 at 2.75 Å), 6 Pt at 2.67 to 2.79 Å and 1 Rh at 2.78 Å [cuboctahedron]", "Pt2": "3 Fe (2 at 2.63 and 1 at 2.70 Å), 7 Pt at 2.72 to 2.85 Å and 2 Rh at 2.83 Å [cuboctahedron]", "Pt3": "1 Fe at 2.68 Å, 8 Pt at 2.75 to 2.85 Å and 3 Rh (1 at 2.75 and 2 at 2.76 Å) [cuboctahedron]"}, "shortest_distances_of_other_pairs_Å": {"Fe–Rh": 3.82, "Rh–Rh": 3.88}, "lowest_mixture_of_other_formulas": [{"formula": "FePt3", "space_group": "Pm-3m", "share_of_atoms": 0.889, "formation_energy_eV_per_atom": -0.297, "structure_is_from": "the Materials Project"}, {"formula": "Rh", "share_of_atoms": 0.111}], "energy_above_that_mixture_meV_per_atom": 64}, "run_times": {"relaxation_and_ground_state": ["The learned potential PET-OMat, first guess at the structure, which DFT may not use (9 atoms): 12 s on 4 vCPUs (AMD EPYC).", "Our DFT code, r²SCAN single point, 5 runs (9 atoms): from 15 s (72 k-points, spin-polarised) to 49 s (240 k-points, spin-polarised, light settings) on 4 vCPUs (Intel Xeon), summing to 2.3 min.", "Our DFT code, r²SCAN single point, 16 runs (spin-polarised): from 10 s (9 atoms, 300 k-points, light settings) to 3.0 min (36 atoms, 240 k-points) on 16 vCPUs, summing to 9.0 min.", "Our DFT code, r²SCAN relaxation, 5 runs (spin-polarised): from 21 s (9 atoms, 288 k-points, 5 steps) to 3.1 min (36 atoms, 240 k-points, 5 steps) on 16 vCPUs, summing to 6.5 min.", "Our DFT code, r²SCAN single point with band energies (9 atoms, 960 k-points, bands at 482 k-points, spin-polarised): 40 s on 16 vCPUs (AMD EPYC).", "Our DFT code, r²SCAN single point with density of states (9 atoms, 144 k-points, 1,152-point k-mesh for the density of states, spin-polarised): 20 s on 16 vCPUs (Intel Xeon).", "Our DFT code, r²SCAN+SOC single point with density of states (9 atoms, 144 k-points, 1,152-point k-mesh for the density of states): 91 s on 16 vCPUs (Intel Xeon).", "Together these used 5.0 vCPU-hours."]}}